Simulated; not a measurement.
{"property": "adsorption energy", "adsorbate": "CH3", "adsorbate_name": "methyl radical", "adsorbate_formula": "CH3", "surface": "bare TiN(100)", "series": ["Adsorption of the radicals CH3, NH2, OH and F on bare TiN(100), changing the element", "Adsorption of CH3 on the metals, nitrides and oxides that meet in selective deposition, changing the surface"], "definition": "The energy of the slab with one adsorbate, less those of the relaxed clean slab and the free adsorbate, so that a negative one means binding. It has no zero-point, thermal or spin–orbit term.", "method": "Plane-wave PAW DFT, with a dipole correction and Gaussian smearing of 0.2 eV, extrapolated to none. r²SCAN+rVV10 relaxed the slabs at a cutoff of 570 eV with a shifted 2×2 mesh, and their energies are single points with a Γ-centred 3×3 mesh. rev-vdW-DF2, vdW-DF2 and RPBE each relaxed the lowest structure and its references again, with no search of its own (so a looser form may be lower in it) and with the slab scaled to its own lattice, at 510 eV (570 for vdW-DF2). The free adsorbate is in a box, at Γ with 0.01 eV of smearing. The DFT code's cutoffs are the middle of a smooth edge, and its single points have its search for lower electronic states. The slab's runs have no spin, and that with the adsorbate was tested for a magnetic state.", "slab": "The slab was cut from the bulk crystal, with 4 atomic layers. The lowest 2 are held at the bulk's places. Its cell has 52 Ti and 52 N, and one adsorbate on one side, which is 0.86 per nm².", "search": "The learned potential PET-MAD with D3 and another learned potential proposed poses from 208 starts and 48 further moves. DFT took a few steps in 9 trials, and went on to relax 1. The search was for the whole molecule, and didn't look for its reactions, whose products may lie much lower. Starts were put in contact, so a barrier may lie between the gas and a structure here.", "known_errors": "Against 5 measured energies of small molecules on RuO₂, IrO₂ and TiN, r²SCAN+rVV10 failed our check. It missed them by 0.47 eV on average (41% of their mean), mostly binding too strongly. The other methods' errors in the energies were 31% in rev-vdW-DF2, 17% in vdW-DF2 and 36% in RPBE. Against the RPA on its own structures, on Cu, Ru, Mo and TiN, r²SCAN+rVV10 bound molecules more strongly by 0.42 eV on average (44%, in 38 cases), and atoms and radicals by 0.45 eV (12%, in 17). rev-vdW-DF2 did so by 21% and 13%. In 70 random cases, two searches that were at least as thorough as this one differed by over 0.05 eV in five (by up to 1.2 eV, or about 50%), and in a sixth only one of them found a minimum with the molecule whole. So a lower structure is missed in a few per cent or more. In 25 cases, 1.3 to 2 times the area moved the energy by 0.02 eV on average (1%), and 0.19 at most. On ten metallic faces two more held layers moved CO's and O's energies by 0.06 eV on average (2%), and by 0.13 at most. ", "adsorption_energy_eV": {"r²SCAN+rVV10": -1.87, "rev-vdW-DF2": -1.83, "vdW-DF2": -1.75, "RPBE": -1.46}, "agreement": "The 4 functionals agree on the sign. They span 0.41 eV, or 22% of r²SCAN+rVV10's value.", "in_r²SCAN+rVV10": {"geometry": {"about": "A bond here is a distance within 0.4 Å of the sum of two covalent radii, or 0.3 Å with H.", "binding": "Its C is bonded to 1 Ti of the surface.", "bonds_to_the_surface": {"adsorbate C (which had bonds to 3 H) to surface Ti (which had 5 N among its neighbours)": {"ang": [2.16], "bond_index_ICOBI": [0.74]}}, "height_of_its_lowest_C_over_the_outermost_N_and_Ti_ang": 2.37, "its_most_changed_bonds_free_and_adsorbed_ang": {"C–H": [[1.078, 1.096], [1.078, 1.096], [1.078, 1.096]]}, "angles_free_and_adsorbed_deg": {"at its bonded C": [[120.0, 120.0, 120.0], [107.5, 107.6, 107.6]]}, "largest_move_in_the_slab_but_for_H_ang": {"Ti": 0.29}, "shortest_distance_to_its_periodic_images_ang": 9.0}, "parts_of_the_energy_eV": {"straining_the_slab": 0.57, "straining_the_adsorbate": 0.4, "joining_the_two_in_those_shapes": -2.84}, "rVV10's_term_within_the_whole_eV": -0.12, "bader_charges_e": {"net_on_the_adsorbate's_atoms": -0.55, "at_its_closest_bonds_before_and_after": {"adsorbate C (which had bonds to 3 H)": [-0.1, -0.41], "surface Ti (which had 5 N among its neighbours)": [1.84, 1.96]}}, "dipole_of_the_free_adsorbate_debye": 0.0, "work_function_clean_and_covered_eV": [2.78, 3.24], "d_band_centre_of_the_clean_site_from_the_fermi_level_eV": {"Ti": 0.83}, "moments_muB": {"free_adsorbate": 1.0, "clean_slab": 0.0, "slab_with_the_adsorbate": 0.0, "of_which_on_the_adsorbate_by_hirshfeld": 0.0}, "vibrations": {"about": "Harmonic and unscaled. The slab is fixed but for atoms bonded to the adsorbate (unless 6.5 or more times as heavy as their partner), so some modes are partly the slab's. The zero-point change is with all of it fixed. The adsorbed list has only modes with over 12% of their kinetic energy on the adsorbate. Modes against the surface are rough, and those under 100 cm⁻¹ aren't listed.", "free_per_cm": [3295, 3294, 3111, 1401, 1401, 552], "adsorbed_per_cm": [3056, 3053, 2970, 1429, 1418, 1127, 542, 539, 466, 189, 131, 123], "change_of_zero_point_energy_on_adsorption_eV": 0.11}, "structure": {"about": "In Å, from the slab's nearest atom, with z along the outward normal.", "cell_ang": [[10.77, 0.0, 0.0], [0.0, 10.77, 0.0], [0.0, 0.0, 23.0]], "adsorbate": ["C -0.03 0.04 2.16", "H -0.02 -0.97 2.58", "H -0.93 0.54 2.53", "H 0.83 0.58 2.56"], "nearest_atoms_of_the_slab": ["Ti 0.00 0.00 0.00", "N 0.42 -2.08 -0.16", "N 2.08 0.41 -0.16", "N -2.08 -0.42 -0.16", "N -0.41 2.08 -0.16", "Ti -2.48 1.65 -0.28", "Ti 1.66 2.48 -0.28", "Ti -1.65 -2.49 -0.28", "Ti 2.48 -1.66 -0.28", "Ti 0.83 -4.15 -0.29"]}}, "as_the_other_functionals_relaxed_it": {"rev-vdW-DF2": {"lattice_longer_by_percent": 0.1, "bond_from_its_C_to_Ti_ang": 2.18}, "vdW-DF2": {"lattice_longer_by_percent": 2.5, "bond_from_its_C_to_Ti_ang": 2.19}, "RPBE": {"lattice_longer_by_percent": 1.2, "bond_from_its_C_to_Ti_ang": 2.21}}, "orbital_levels_from_the_vacuum_eV": {"about": "An empty level within 1.2 eV of the vacuum is left out.", "r²SCAN+rVV10": {"free_adsorbate": {"highest_filled": -5.86, "lowest_empty": -2.01}}}, "runs_below": "They are those on the slab with its adsorbate, and any that ran out of memory. The references' had like inputs, and are left out with their warnings. The first steps were stopped after six on purpose, which the DFT code can call a failure.", "run_times": ["relaxations with a learned potential, and not DFT (108 atoms): 12 s on one shared H100.", "search for poses with the learned potential PET-MAD-S 1.6.0 and D3 (108 atoms): 436 s on 16 vCPUs (Intel Xeon).", "r²SCAN+rVV10 first steps from several poses in the DFT code, 3 runs (108 atoms): 142 to 1,270 s each on 8 vCPUs (AMD EPYC).", "r²SCAN+rVV10 forces at displaced structures, for vibrations, in the DFT code (108 atoms): 1,491 s on 8 vCPUs (AMD EPYC).", "r²SCAN+rVV10 single point (108 atoms): 1,229 s on 16 vCPUs (AMD EPYC).", "rev-vdW-DF2 relaxation (108 atoms): 345 s on 8 vCPUs (AMD EPYC).", "rev-vdW-DF2 single point (108 atoms): 97 s on 8 vCPUs (AMD EPYC).", "vdW-DF2 relaxation (108 atoms): 309 s on 8 vCPUs (AMD EPYC).", "vdW-DF2 single point (108 atoms): 115 s on 8 vCPUs (AMD EPYC).", "RPBE relaxation (108 atoms): 240 s on 8 vCPUs (AMD EPYC).", "RPBE single point (108 atoms): 98 s on 8 vCPUs (AMD EPYC)."]}